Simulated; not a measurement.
{"formula": "PdAgSn2", "space_group": "P-3m1", "property": "Mössbauer parameters", "of": {"nucleus": "119Sn"}, "method": {"name": "r²SCAN", "program": "dft", "known_error": "In our tests its isomer shifts missed 27 measured ones by 0.12 mm/s on average, and its splittings were typically a quarter off, and too large for tin(II)."}, "notes": ["The parameters are for atoms at rest. Velocities are for the γ ray of 23.87 keV. The splitting has the sign of eQVzz, for the excited level's tabulated quadrupole moment Q of −132 mb (Stone, IAEA, INDC(NDS)-0833, 2021).", "The isomer shift is against CaSnO₃ or SnO₂, from the density at the nucleus by a straight line that is fitted to the measured shifts of 27 sites. How well it ranks similar crystals hasn't been tested.", "Spin–orbit coupling is left out, which can move the gradients at and beside Sn. In our tests it moved some heavy elements' by next to nothing, and Bi's in Bi₂Se₃ by over half."], "structure": {"cell": {"a": 4.203, "c": 5.634}, "sites": [["Pd", "1a", 0, 0, 0], ["Ag", "1b", 0, 0, 0.5], ["Sn", "2d", "1/3", "2/3", 0.2228]], "relaxed_in": "r²SCAN", "starting_structure": "a guess, made by putting other elements into another crystal's structure, and relaxing or resizing it with learned potentials"}, "values": {"sites": {"Sn": {"isomer_shift_mm_per_s": 2.12, "quadrupole_splitting_mm_per_s": -0.43, "Vzz_1e21_V_per_m2": 5.22, "asymmetry": 0, "Vzz_axis": "along c"}}}, "ground_state": {"method": "r²SCAN", "program": "dft", "energy_above_hull_meV_per_atom": 45, "magnetic_order": "none"}, "notes_on_the_results": {"notes": ["By Löwdin's projections, Sn's valence shell holds 1.58 s and 2.66 p electrons, of which the p orbital along the axis of Vzz holds 0.86 electrons, and the two across it 0.90 each on average. These counts move charge from anions to cations, so they compare only between sites with like neighbours, and to about 0.03 electron. In our tests an imbalance of under 0.2 electron followed the gradient poorly. In a few test crystals an s electron was worth about +3.6 mm/s of shift, and a p electron −0.4."]}, "run_times": {"this_property": ["r²SCAN single point with electric field gradients, 2 runs (4 atoms): 11 s (5,445 k-points) and 13 s (13,122 k-points) on 16 vCPUs (AMD EPYC).", "r²SCAN single point (4 atoms, 2,916 k-points): 33 s on 4 vCPUs (AMD EPYC).", "Together these used 8.6 vCPU-minutes."]}}